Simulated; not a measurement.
{"formula": "CaCu4As2", "space_group": "R-3m", "property": "Bader charges", "method": {"name": "r²SCAN, with Bader's analysis of the density", "program": "our DFT code", "known_error": "In our tests on over 100 crystals, our DFT code's and VASP's mean charges of an element differed by 0.01 e in the median, and by about 0.3 e at most, in perchlorates, where our DFT code's match a calculation with all the electrons."}, "notes": ["Sites are numbered by element in the order of the structure's list, and are given only where an element's atoms differ by 0.05 e or more.", "A Bader charge is not an oxidation state: in a salt it's usually smaller, and in an alloy it also counts how the atoms share the space.", "Our own script averages the atoms' charges, and gives any maximum of the density on a bond between two like atoms of a non-metal or metalloid to those atoms.", "Electrons between the atoms, as in an electride, count as an atom's unless the density has a maximum there.", "The remaining notes are on the crystal's structure and ground state.", "A real form can lie above another if it is made at high pressure or temperature. DFT can also misrank two forms, as r²SCAN puts rutile above anatase, and hcp Co above bcc."], "structure": {"cell": {"a": 4.12, "c": 22.65}, "sites": [["Ca", "3a", 0, 0, 0], ["Cu", "6c", 0, 0, 0.1449], ["Cu", "6c", 0, 0, 0.4386], ["As", "6c", 0, 0, 0.2523]], "relaxed_in": "r²SCAN", "starting_structure": "a calculated one from the Materials Project"}, "values": {"mean_charges_e": {"Ca": 1.41, "Cu": 0.12, "As": -0.94}, "charges_of_unlike_sites_e": {"Cu1": 0.17, "Cu2": 0.07}, "mean_basin_volumes_Å3": {"Ca": 13.6, "Cu": 12.6, "As": 23.4}}, "ground_state": {"method": "r²SCAN", "program": "our DFT code", "energy_above_hull_meV_per_atom": 15, "magnetic_order": "none"}, "notes_on_the_results": {"notes": ["The remaining notes are on the crystal's structure and ground state.", "The crystal lies 15 meV per atom above another structure of this formula, one built by analogy with a form of CaCu₄P₂, in space group P4_2/mnm."]}, "run_times": {"this_property": ["Our DFT code, r²SCAN single point with Bader charges (7 atoms, 864 k-points): 14 s on 4 vCPUs (AMD EPYC)."]}}